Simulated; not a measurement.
{"formula": "Rb2ScSi4O10F", "space_group": "I4/m", "property": "orbital make-up of the electronic states", "method": {"name": "r²SCAN, with Löwdin's projections of the states", "program": "our DFT code", "known_error": "In our tests on 61 crystals, our DFT code and VASP agreed within 0.05 eV on a centre and 1 point on a share nine times in ten, but another choice of orbitals often changes a share by 10 to 60% of itself, and typically moves a centre by 0.1 eV, or by 0.3 for an early metal's d and 0.7 for a metal's p."}, "notes": ["Our DFT code projects the states on free atoms' orbitals, made orthogonal by Löwdin's method, and our own script averages over energy, so counts and shares are approximate.", "A shell's centre is the mean energy of the middle 80% of its filled states, over all its element's atoms, and its marks are the means around their 10% and 90% points. Its count includes its share of the bonds, so a formally empty shell has one too.", "What a shell has below the lowest energy that is counted, as in the 2s bands of N, O and F, is left out, so its count can be short.", "Energies are from the valence-band top, and states are counted down to −12 eV, or −17 for Rb 4p. A shell may have gaps between its marks, so its centre is a mean and needn't be a level. Weight in a distant band can pull a mark far out, and the centre too.", "The shares of the highest filled and the lowest empty state are means over any states that are degenerate with them. Those within 0.3 eV can differ, since a flatter band nearby can outweigh that state.", "The d shell of Sc is wide enough to take in part of the neighbours' states, so its weight in the filled states can be too high.", "These states are calculated without spin–orbit coupling, which would split Rb 4p.", "The remaining notes are on the crystal's structure and ground state.", "The gap in r²SCAN is typically 20 to 30% too narrow, by our tests."], "caution": "Some of these results are doubtful; see the notes after them.", "values": {"filled_shells": {"Rb 4p": {"electrons_per_atom": 6.0, "centre_eV": -8.37, "lower_mark_eV": -8.5, "upper_mark_eV": -8.1}, "Sc 3d": {"electrons_per_atom": 1.1, "centre_eV": -2.9, "lower_mark_eV": -4.4, "upper_mark_eV": -0.9}, "Si 3p": {"electrons_per_atom": 0.9, "centre_eV": -4.74, "lower_mark_eV": -7.7, "upper_mark_eV": -1.6}, "O 2p": {"electrons_per_atom": 5.2, "centre_eV": -2.69, "lower_mark_eV": -6.9, "upper_mark_eV": -0.5}, "F 2p": {"electrons_per_atom": 5.6, "centre_eV": -3.14, "lower_mark_eV": -4.2, "upper_mark_eV": -2.1}}, "shares_within_0.3_eV_of_the_valence_band_top_percent": {"O 2p": 95, "Si 3p": 2, "the rest": 2}, "shares_within_0.3_eV_of_the_conduction_band_bottom_percent": {"Sc 3d": 7, "Si 3p": 2, "O 2p": 2, "the rest": 89}, "shares_of_the_highest_filled_state_percent": {"O 2p": 97, "Si 3p": 1, "the rest": 2}, "shares_of_the_lowest_empty_state_percent": {"Si 3p": 1, "the rest": 98}}, "structure": {"cell": {"a": 11.3, "c": 8.328}, "sites": [["Rb", "8h", 0.1866, 0.191, 0], ["Sc", "4e", 0, 0, 0.2572], ["Si", "16i", 0.009, 0.6863, 0.3097], ["O", "8h", 0.1794, 0.4582, 0], ["O", "16i", 0.0006, 0.8164, 0.2415], ["O", "16i", 0.1156, 0.3849, 0.284], ["F", "2a", 0, 0, 0], ["F", "2b", 0, 0, 0.5]], "relaxed_in": "r²SCAN", "starting_structure": "a measured one from the Crystallography Open Database"}, "ground_state": {"method": "r²SCAN", "program": "our DFT code", "energy_above_hull_meV_per_atom": 0, "magnetic_order": "none"}, "notes_on_the_results": {"notes": ["The highest energy at which Rb 4p holds most of the states is −8.19 eV, with no empty range between that and the next filled states.", "The rest of the states lies in shells that aren't named, such as most elements' outer s, or in no orbital, as between the atoms. At the conduction-band bottom it is so large that the named shells are a poor description. Most metals' empty p shells aren't projected on, so their neighbours' counts and shares take in part of that weight."]}, "run_times": {"this_property": ["Our DFT code, r²SCAN single point with density of states (36 atoms, 4×4×4 k-mesh, 9×9×9 k-mesh for the density of states): 67 s on 16 vCPUs (AMD EPYC)."]}}